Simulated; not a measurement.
{"formula": "FrCmSe2", "space_group": "R-3m", "property": "refractive index and optical absorption", "method": {"name": "r²SCAN+rVV10 by independent particles, moved to HSE06's gap, without excitons, local fields, phonons or spin–orbit coupling", "program": "dft", "known_error": "We have no test on magnets, and in our tests on 54 other crystals with direct gaps over 1.2 eV, it missed the refractive index measured below the gap by 3% on average."}, "notes": ["In a magnet one shift for all transitions is crude, and those within an ion's own shell, which colour many such crystals, are missing. If p, d or f levels of Cm form a band edge, spin–orbit coupling mixes them, which can brighten a weak or forbidden transition, though not one that parity forbids, and can shrink the spread between polarisations. r²SCAN+rVV10 misplaces the f levels of Cm, so the transitions from or to them are unreliable.", "Spin–orbit coupling, which is left out, narrows the band gap by an estimated 0.19 eV, and may move the onsets by as much.", "The onsets share the error of HSE06's gap. We have no test on such magnets, and in our tests on four magnetic dioxides of actinides HSE06 missed the measured gap by 0.3 eV on average.", "The remaining notes are on the crystal's structure and ground state.", "Nearly all the compounds of Cm and Fr from which the hull is built are copies of like elements' compounds, so a missing competing phase is likelier than usual.", "The gap in r²SCAN+rVV10 is typically 20 to 30% too narrow, by our tests.", "With spin–orbit coupling a gap in r²SCAN+rVV10 is usually too narrow, so it needn't be nearer the real one than the gap without.", "r²SCAN+rVV10 can choose the wrong magnetic order, or give one to a crystal that really has none."], "caution": "Some of these results are doubtful; see the notes after them.", "structure": {"cell": {"a": 4.308, "c": 25.478}, "sites": [["Fr", "3a", 0, 0, 0], ["Cm", "3b", 0, 0, 0.5], ["Se", "6c", 0, 0, 0.2285]], "relaxed_in": "r²SCAN+rVV10", "starting_structure": "a guess, made by putting other elements into another crystal's structure, with its cell estimated from like compounds, by learned potentials and a fit to DFT's volumes"}, "values": {"refractive_index_at_long_wavelengths": 2.36, "electronic_permittivity": 5.58, "refractive_index_at_589_nm": 2.54, "refractive_index_at_589_nm_by_polarisation": {"across c": 2.59, "along c": 2.45}, "birefringence_at_long_wavelengths": 0.094, "birefringence_at_589_nm": 0.148, "abbe_number": null, "onset_of_direct_absorption_at_1_per_μm_eV": 2.74, "onset_above_band_gap_eV": 0.17, "onset_of_direct_absorption_at_10_per_μm_eV": 3.18, "direct_absorption_at_589_nm_per_μm": 0, "efficiency_of_an_ideal_solar_cell_0.5_μm_thick_by_direct_absorption_percent": 7.7}, "ground_state": {"method": "r²SCAN+rVV10", "program": "dft", "energy_above_hull_meV_per_atom": 0, "magnetic_order": "antiferromagnetic"}, "notes_on_the_results": {"notes": ["Every transition is moved up by 0.49 eV, which makes the least direct gap 2.64 eV, as in HSE06. The band gap in HSE06 is 2.58 eV, and without phonons nothing is absorbed between the two.", "The transition across r²SCAN+rVV10's least direct gap is weak: its Kane energy 2|p|²/m is 0.68 eV, as a mean over polarisations (1.0 across c and 0.00 along c). The first transition at that point whose mean Kane energy is 1 eV or more lies 0.44 eV higher.", "Some polarisation reaches 1 per μm at 2.66 eV, and at 3.14 eV all of them do, a spread of 0.48 eV. By axis, it is first reached at 2.70 eV across c and 2.98 eV along c.", "Up to 10 eV, the mean ε₂, smoothed by 0.1 eV, has peaks of 6.3 at 4.3 eV and 7.4 at 6.8 eV.", "The mean index rises by 0.1910 from 656 to 486 nm, for an Abbe number of 8.1, which doesn't count, since the crystal absorbs at or near those wavelengths.", "Sunlight (AM1.5G) offers 5.3 mA/cm² above the band gap of 2.58 eV, of which a film 500 nm thick on a mirror, with no reflection at its front, absorbs 3.7 by direct transitions. With only the radiative loss of a perfect absorber with that gap, a film's efficiency would be 7.7%.", "The order of its spins splits polarisations that the given structure makes alike, so the spread of the onsets is unsure, and the birefringence may owe something to that order."]}, "run_times": {"this_property": ["HSE06 single point with band energies (8 atoms, 30 k-points, bands at 5 k-points, spin-polarised): 4.5 min on 32 vCPUs (AMD EPYC).", "PBEsol+U single point (8 atoms, 10 k-points, spin-polarised): 5 s on 4 vCPUs (AMD EPYC).", "HSE06 single point (8 atoms, 30 k-points, spin-polarised): 2.0 min on 16 vCPUs (AMD EPYC).", "r²SCAN+rVV10 single point with independent-particle optics, 2 runs (8 atoms, 196 k-points, spin-polarised): 38 s (1 k-point for the optics, 41 empty bands) and 9.9 min (72 empty bands, k·p interpolation between the k-points) on 16 vCPUs (Intel Xeon).", "Together these used 5.7 vCPU-hours."]}}